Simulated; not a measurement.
{"material": "amorphous SiO₂/largely crystalline HfO₂ with an oxide layer of 75% Al and 25% Nb", "family": "dipole layers between amorphous silica and largely crystalline hafnia", "design": {"dopant": "Nb", "codopant": "Al", "share": 75}, "added_cations_1e14_per_cm2": {"Al": 5.44, "Nb": 1.81}, "method": "Learned potentials made this structure. NEP89 quenched the two films, and PET-MAD relaxed them, and then, with every mass set to 25 u, melted the middle of the stack at 5000 K, held it at 3200 K for 4.5 ps, cooled it to 1400 K in 9 ps and then to 100 K, and relaxed it. r²SCAN at 500 eV (PAW, Γ point, dipole correction) then relaxed it for up to 12 steps, towards 0.12 eV/Å. Atoms tagged 0 stayed where the potentials put them, and those tagged 2 moved as one body. The undoped stacks' and crystalline oxides' values were calculated beforehand in the DFT code, with the same PAW files. A threshold shift is the vacuum step of a blank, which is the same stack with a layer of HfO₂, less this stack's.", "check_against_measurements": "This method missed its check: for six elements, differences between mean shifts were 0.32 V off, where 0.25 was allowed and predicting no change gives 0.44. That supports a large change's direction, and not its size. The other quantities are unchecked. Measured with Al alone, in other stacks: +40 mV for each 10¹⁴/cm² (Suarez-Segovia et al., IEEE Electron Device Letters), and +0.12 V for 0.56 nm of its oxide (Zheng et al., IEEE Transactions on Electron Devices, 2022). No measured shift was compared for Nb.", "limits": "There is no silicon channel, gate metal or fixed charge, and the layer was put at the interface by hand. The potentials have no explicit long-range electrostatics. PET-MAD's energies favour large dipoles more than r²SCAN's do, so it probably exaggerates differences between layers. The slab's free faces can set its gap. The melt's height is fixed by an assumed volume for each oxide, which the added thickness mostly repeats.", "note": "This is one small glass. Its step scatters from glass to glass by 0.6 to 1.2 V, depending on the layer, so only the mean of many is a prediction. A state's shares are as the DFT code divides it among the atoms, and another division would give other shares.", "zero_of_the_shifts": "The blank only adds HfO₂ to HfO₂, which should shift nothing, yet its vacuum step lies 0.26 ± 0.05 V from that of the stack with no layer, for an unknown cause. So the zero of these shifts is unsure by about that much, and those from the blank were mostly more negative than the measured ones.", "threshold_shift_of_all_cells_V": {"mean": 0.291, "standard_error": 0.074, "cells": 128, "mean_from_the_stack_with_no_layer": 0.556}, "r2SCAN": {"vacuum_step_hafnia_less_silica_eV": -1.309, "slab_gap_eV": 3.449, "highest_filled_state_shares": {"O": 0.95, "Si": 0.0, "Hf": 0.05, "Nb": 0.0, "Al": 0.0}, "lowest_empty_state_shares": {"O": 0.32, "Si": 0.0, "Hf": 0.02, "Nb": 0.65, "Al": 0.01}, "threshold_shift_V": -0.299, "largest_force_left_eV_per_angstrom": 0.096, "dopants": {"Al": {"effective_coordination_number": 4.06, "oxygen_bond_angstrom": 1.82, "share_of_its_oxygens_on_Si": 0.35, "share_of_its_oxygens_on_Hf": 0.6}, "Nb": {"effective_coordination_number": 4.19, "oxygen_bond_angstrom": 1.892, "share_of_its_oxygens_on_Si": 0.25, "share_of_its_oxygens_on_Hf": 0.5}}, "Si_O_Si_bridges": 41, "oxygens_on_one_Si": 14, "O_O_bonds": 0}, "structure_from_the_learned_potentials": {"cell_angstrom": [10.5, 10.5, 29.0], "elements": "O O O Si O Si O Si O O O Si Si O Si O Si O O Si O O O Si Si O O O Si Si O Si O Si O Si O Si O Si O O Si O Si O O O O Si O O O O O O O O O O Si O Si O Si O O O O O Si O Hf Hf O Hf O O O O O O Hf O Hf Hf O Hf O Hf O O O O O Hf Hf Hf O O Hf O Hf O O O O Hf Hf O O O Hf O O O Hf O O Hf O O O Hf O O O O O O Hf O Hf O O O Hf O O Hf O O Hf O Nb Al O O O O O Al O Nb O O O Al O Al O O Al O O Al", "tags": "1110100110100011111010010000001110010101011001001011010100111100100011102221121221221211112211121112121211212121221211222122212121112122121212211111111111111111111111", "positions_angstrom": [[2.57, 5.888, 10.169], [3.591, 10.144, 12.299], [4.337, 0.202, 9.804], [3.048, 6.274, 8.581], [6.161, 6.397, 10.257], [3.704, 4.766, 6.116], [3.866, 1.414, 7.627], [4.584, 0.487, 11.382], [0.386, 9.206, 12.305], [5.513, 8.206, 5.501], [10.244, 4.363, 16.061], [8.765, 9.824, 6.434], [5.03, 0.634, 8.443], [2.208, 0.648, 5.678], [0.451, 8.707, 10.753], [6.152, 0.171, 11.605], [5.755, 7.521, 9.132], [8.212, 9.196, 11.653], [8.102, 0.852, 9.945], [8.962, 6.721, 6.625], [3.18, 5.142, 14.863], [8.94, 5.704, 7.905], [10.147, 10.12, 5.59], [1.725, 6.366, 11.528], [7.987, 1.631, 8.421], [7.657, 6.452, 5.655], [0.04, 3.918, 9.062], [5.44, 9.821, 7.552], [5.764, 9.775, 5.945], [8.961, 4.293, 8.702], [2.553, 7.397, 12.469], [7.295, 10.041, 10.608], [0.806, 1.427, 9.28], [3.611, 1.467, 6.026], [2.461, 5.691, 5.513], [4.127, 4.29, 13.847], [8.666, 0.412, 7.624], [10.27, 2.336, 12.784], [1.766, 6.825, 7.76], [0.825, 10.334, 9.157], [6.324, 6.992, 7.699], [7.881, 4.382, 9.881], [3.873, 3.449, 10.992], [6.371, 1.542, 8.494], [6.106, 6.777, 6.093], [9.09, 1.266, 12.58], [8.414, 3.063, 7.772], [5.112, 5.533, 5.69], [1.797, 9.498, 10.191], [1.471, 6.856, 6.151], [6.513, 8.896, 9.671], [9.991, 9.505, 9.711], [4.819, 0.511, 5.35], [0.876, 5.485, 12.693], [8.879, 8.308, 7.03], [4.277, 2.038, 11.624], [3.632, 4.993, 7.737], [3.628, 3.132, 5.704], [0.458, 7.117, 10.77], [0.3, 2.941, 11.413], [0.616, 0.869, 14.932], [4.622, 2.845, 14.365], [1.202, 9.896, 6.096], [1.726, 8.403, 5.616], [6.515, 4.846, 10.661], [1.096, 9.805, 7.7], [4.09, 7.516, 8.78], [7.354, 10.024, 5.617], [5.157, 4.035, 10.191], [2.534, 3.247, 10.074], [0.958, 2.901, 9.948], [10.402, 6.494, 5.883], [4.14, 9.463, 23.216], [9.397, 9.458, 23.228], [5.287, 0.71, 23.65], [8.52, 9.418, 19.502], [9.448, 4.373, 19.279], [0.361, 2.458, 21.832], [1.766, 5.626, 17.82], [5.612, 5.962, 21.831], [5.283, 4.212, 23.646], [0.496, 9.767, 14.627], [4.136, 5.959, 23.216], [8.143, 2.458, 21.646], [9.175, 9.916, 13.162], [1.478, 0.71, 22.114], [7.017, 4.085, 20.075], [0.605, 0.805, 18.184], [4.11, 1.047, 19.5], [8.454, 6.134, 19.623], [0.364, 9.459, 21.833], [8.138, 5.961, 21.645], [1.543, 4.289, 20.045], [4.774, 1.164, 16.582], [7.035, 7.772, 19.969], [1.473, 7.708, 22.11], [3.048, 9.567, 19.526], [2.33, 9.158, 13.355], [8.547, 5.708, 14.085], [2.847, 0.714, 23.589], [0.578, 4.103, 18.098], [0.04, 7.704, 23.644], [2.835, 5.853, 19.465], [5.282, 7.71, 23.647], [2.318, 10.09, 17.738], [10.011, 9.647, 17.492], [8.101, 0.71, 23.607], [6.136, 7.693, 17.921], [4.137, 2.459, 23.218], [3.98, 3.903, 19.504], [2.886, 5.956, 21.627], [7.347, 3.264, 15.225], [1.474, 4.208, 22.111], [2.892, 9.47, 21.629], [9.584, 2.426, 17.617], [5.618, 9.463, 21.837], [5.66, 4.442, 18.6], [7.104, 5.82, 18.175], [2.843, 4.211, 23.585], [9.395, 2.455, 23.228], [0.358, 5.957, 21.828], [2.178, 7.759, 19.903], [8.098, 7.71, 23.602], [6.728, 4.21, 22.128], [0.04, 4.207, 23.646], [1.783, 2.498, 18.337], [2.89, 2.457, 21.628], [9.516, 0.745, 19.544], [2.844, 7.712, 23.579], [7.005, 0.782, 19.999], [5.726, 0.57, 18.401], [3.202, 9.585, 15.023], [9.392, 5.956, 23.227], [5.216, 7.229, 16.284], [8.097, 4.209, 23.602], [8.147, 9.467, 21.646], [8.276, 2.47, 19.392], [0.044, 0.707, 23.649], [4.69, 6.298, 18.798], [6.732, 0.711, 22.131], [4.774, 9.18, 18.585], [5.617, 2.46, 21.838], [6.727, 7.711, 22.128], [9.588, 7.729, 19.547], [10.326, 5.419, 14.334], [4.626, 5.734, 15.731], [9.61, 1.284, 15.299], [6.669, 2.476, 18.013], [0.129, 7.074, 15.222], [8.368, 9.126, 14.799], [9.758, 3.466, 13.823], [5.581, 2.72, 15.851], [5.092, 4.248, 16.677], [9.497, 8.439, 16.1], [3.585, 4.376, 12.319], [1.626, 0.59, 19.996], [1.039, 1.545, 13.501], [3.184, 0.25, 16.29], [1.661, 1.246, 16.078], [2.965, 2.45, 19.757], [6.874, 4.474, 12.172], [8.27, 7.535, 16.993], [9.102, 2.912, 15.759], [7.166, 9.621, 17.981], [5.518, 5.243, 14.211], [7.146, 4.582, 13.871]]}, "structure_after_r2SCAN": {"cell_angstrom": [10.5, 10.5, 29.0], "elements": "O O O Si O Si O Si O O O Si Si O Si O Si O O Si O O O Si Si O O O Si Si O Si O Si O Si O Si O Si O O Si O Si O O O O Si O O O O O O O O O O Si O Si O Si O O O O O Si O Hf Hf O Hf O O O O O O Hf O Hf Hf O Hf O Hf O O O O O Hf Hf Hf O O Hf O Hf O O O O Hf Hf O O O Hf O O O Hf O O Hf O O O Hf O O O O O O Hf O Hf O O O Hf O O Hf O O Hf O Nb Al O O O O O Al O Nb O O O Al O Al O O Al O O Al", "tags": "1110100110100011111010010000001110010101011001001011010100111100100011102221121221221211112211121112121211212121221211222122212121112122121212211111111111111111111111", "positions_angstrom": [[2.604, 5.91, 10.173], [3.581, 10.206, 12.314], [4.344, 0.249, 9.82], [3.048, 6.274, 8.581], [6.169, 6.415, 10.255], [3.704, 4.766, 6.116], [3.866, 1.414, 7.627], [4.59, 0.536, 11.397], [0.504, 9.282, 12.331], [5.513, 8.206, 5.501], [10.396, 4.633, 16.022], [8.765, 9.824, 6.434], [5.03, 0.634, 8.443], [2.208, 0.648, 5.678], [0.574, 8.773, 10.78], [6.151, 0.189, 11.612], [5.757, 7.534, 9.13], [8.249, 9.286, 11.682], [8.11, 0.877, 9.95], [8.962, 6.721, 6.625], [3.34, 5.37, 14.862], [8.94, 5.704, 7.905], [10.147, 10.12, 5.59], [1.82, 6.439, 11.541], [7.987, 1.631, 8.421], [7.657, 6.452, 5.655], [0.04, 3.918, 9.062], [5.44, 9.821, 7.552], [5.764, 9.775, 5.945], [8.961, 4.293, 8.702], [2.654, 7.486, 12.457], [7.298, 10.067, 10.616], [0.87, 1.462, 9.307], [3.611, 1.467, 6.026], [2.461, 5.691, 5.513], [4.267, 4.489, 13.852], [8.666, 0.412, 7.624], [10.302, 2.521, 12.805], [1.766, 6.825, 7.76], [0.891, 10.368, 9.158], [6.324, 6.992, 7.699], [7.892, 4.39, 9.882], [3.91, 3.496, 11.037], [6.371, 1.542, 8.494], [6.106, 6.777, 6.093], [9.15, 1.407, 12.641], [8.414, 3.063, 7.772], [5.112, 5.533, 5.69], [1.898, 9.535, 10.158], [1.471, 6.856, 6.151], [6.53, 8.907, 9.681], [10.07, 9.574, 9.779], [4.819, 0.511, 5.35], [0.995, 5.568, 12.717], [8.879, 8.308, 7.03], [4.292, 2.082, 11.676], [3.632, 4.993, 7.737], [3.628, 3.132, 5.704], [0.54, 7.186, 10.8], [0.275, 3.071, 11.395], [0.776, 1.11, 14.92], [4.782, 3.062, 14.388], [1.202, 9.896, 6.096], [1.726, 8.403, 5.616], [6.541, 4.873, 10.663], [1.096, 9.805, 7.7], [4.09, 7.516, 8.78], [7.354, 10.024, 5.617], [5.192, 4.044, 10.208], [2.556, 3.294, 10.136], [0.984, 2.947, 9.962], [10.402, 6.494, 5.883], [4.367, 9.779, 23.187], [9.624, 9.774, 23.199], [5.514, 1.026, 23.621], [8.719, 9.715, 19.46], [9.656, 4.694, 19.256], [0.588, 2.774, 21.803], [1.961, 5.938, 17.788], [5.839, 6.278, 21.802], [5.51, 4.529, 23.616], [0.656, 10.002, 14.635], [4.363, 6.276, 23.187], [8.37, 2.774, 21.616], [9.286, 10.043, 13.112], [1.705, 1.026, 22.085], [7.224, 4.389, 20.04], [0.798, 1.102, 18.157], [4.306, 1.338, 19.487], [8.649, 6.441, 19.59], [0.591, 9.776, 21.804], [8.365, 6.278, 21.616], [1.747, 4.594, 20.008], [4.948, 1.413, 16.573], [7.239, 8.082, 19.93], [1.7, 8.025, 22.081], [3.239, 9.873, 19.496], [2.424, 9.208, 13.457], [8.634, 5.936, 14.015], [3.074, 1.031, 23.56], [0.792, 4.407, 18.087], [0.267, 8.02, 23.614], [3.035, 6.169, 19.435], [5.51, 8.026, 23.618], [2.49, 10.377, 17.718], [10.21, 9.921, 17.489], [8.328, 1.026, 23.578], [6.317, 7.977, 17.882], [4.364, 2.776, 23.189], [4.176, 4.204, 19.482], [3.113, 6.273, 21.598], [7.49, 3.499, 15.235], [1.701, 4.524, 22.082], [3.119, 9.787, 21.599], [9.78, 2.742, 17.613], [5.845, 9.779, 21.808], [5.852, 4.735, 18.572], [7.288, 6.114, 18.147], [3.07, 4.527, 23.555], [9.622, 2.772, 23.199], [0.585, 6.273, 21.799], [2.374, 8.065, 19.886], [8.325, 8.027, 23.572], [6.955, 4.527, 22.098], [0.267, 4.523, 23.617], [1.992, 2.798, 18.292], [3.117, 2.774, 21.598], [9.713, 1.046, 19.514], [3.071, 8.028, 23.55], [7.209, 1.094, 19.97], [5.917, 0.858, 18.389], [3.367, 9.749, 15.058], [9.619, 6.272, 23.198], [5.393, 7.472, 16.26], [8.324, 4.525, 23.572], [8.374, 9.784, 21.617], [8.473, 2.773, 19.364], [0.271, 1.023, 23.619], [4.891, 6.594, 18.79], [6.959, 1.027, 22.102], [4.956, 9.47, 18.557], [5.844, 2.776, 21.808], [6.954, 8.027, 22.099], [9.79, 8.031, 19.536], [10.408, 5.639, 14.314], [4.792, 5.982, 15.698], [9.803, 1.533, 15.384], [6.856, 2.766, 17.98], [0.247, 7.326, 15.139], [8.523, 9.386, 14.814], [9.786, 3.664, 13.833], [5.752, 2.965, 15.864], [5.268, 4.513, 16.66], [9.687, 8.722, 16.091], [3.678, 4.479, 12.337], [1.826, 0.91, 19.967], [1.12, 1.796, 13.481], [3.368, 0.49, 16.259], [1.872, 1.499, 16.013], [3.167, 2.748, 19.726], [6.928, 4.536, 12.175], [8.469, 7.831, 17.011], [9.258, 3.165, 15.751], [7.351, 9.925, 17.952], [5.657, 5.464, 14.174], [7.271, 4.762, 13.846]]}, "run_times": ["melt and quench of 2 cells with the learned potential PET-MAD, 64 runs (166 atoms): 2,433 to 7,485 s each on 4 vCPUs (AMD EPYC, Intel Xeon).", "r²SCAN relaxation, 128 runs (166 atoms): 93 to 1,123 s each on 16 vCPUs (AMD EPYC, Intel Xeon).", "HSE06 single point, 4 runs (166 atoms): 483 to 681 s each on 16 vCPUs (AMD EPYC)."]}